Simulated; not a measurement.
{"formula": "Mg3PN", "space_group": "R-3c", "property": "electric field gradients and quadrupole couplings", "method": {"name": "r²SCAN", "program": "dft", "known_error": "In our tests on 74 crystals, 83 quadrupole couplings of various elements lay typically 10% from the measured ones, and within 25% four times in five, though small ones can be far off."}, "notes": ["The gradients are for atoms at rest. Vzz is the tensor's principal value of largest size. A coupling is the size of eQVzz/h, for the isotope's tabulated quadrupole moment Q (Stone, IAEA, INDC(NDS)-0833, 2021).", "The remaining notes are on the crystal's structure and ground state.", "The gap in r²SCAN is typically 20 to 30% too narrow, by our tests."], "values": {"sites": {"Mg": {"Vzz_1e21_V_per_m2": -4.32, "asymmetry": 0.22, "isotope": "25Mg", "quadrupole_coupling_size_MHz": 20.8, "highest_NQR_line_MHz": 6.17}, "P": {"Vzz_1e21_V_per_m2": 0.54, "asymmetry": 0.0}, "N": {"Vzz_1e21_V_per_m2": -0.33, "asymmetry": 0.0, "Vzz_axis": "along c", "isotope": "14N", "quadrupole_coupling_size_MHz": 0.161, "highest_NQR_line_MHz": 0.121}}}, "structure": {"cell": {"a": 5.902, "c": 14.311}, "sites": [["Mg", "18e", 0.4481, 0, 0.25], ["P", "6a", 0, 0, 0.25], ["N", "6b", 0, 0, 0]], "relaxed_in": "r²SCAN", "starting_structure": "a calculated one from the Alexandria database"}, "ground_state": {"method": "r²SCAN", "program": "dft", "energy_above_hull_meV_per_atom": 0, "magnetic_order": "none"}, "notes_on_the_results": {"notes": ["By Löwdin's projections, N's p orbital along the axis of Vzz holds 1.71 electrons, and the two across it 1.70 each on average. These counts move charge from anions to cations, so they compare only between sites with like neighbours, and to about 0.03 electron. In our tests an imbalance of under 0.2 electron followed the gradient poorly."]}, "run_times": {"this_property": ["r²SCAN single point with electric field gradients (10 atoms, 7×7×7 k-mesh): 8 s on 4 vCPUs (AMD EPYC).", "r²SCAN single point (10 atoms, 7×7×7 k-mesh): 11 s on 4 vCPUs (AMD EPYC).", "Together these used 76 vCPU-seconds."]}}